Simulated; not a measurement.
{"formula": "Rb2LiSrBr5", "space_group": "Cmc2_1", "property": "refractive index and optical absorption", "method": {"name": "r²SCAN+rVV10 by independent particles, moved to HSE06's gap, without excitons, local fields, phonons or spin–orbit coupling", "program": "dft", "known_error": "In our tests on 54 crystals with direct gaps over 1.2 eV, it missed the refractive index measured below the gap by 3% on average, while Abbe numbers were about a quarter too high, and absorption near the edge was often only half the measured."}, "notes": ["The onsets rest on HSE06's gap, which is too narrow in such halides, and leave out excitons, which lower a real edge and so take back part of that error. In our tests on five, that gap lay from 1.5 eV under the measured edge of absorption to 0.3 above it.", "The remaining notes are on the crystal's structure and ground state.", "The gap of a halide in r²SCAN+rVV10 is typically 25 to 35% too narrow, by our tests."], "caution": "Some of these results are doubtful; see the notes after them.", "values": {"refractive_index_at_long_wavelengths": 1.69, "electronic_permittivity": 2.86, "refractive_index_at_589_nm": 1.72, "refractive_index_at_589_nm_by_polarisation": {"along a": 1.72, "along b": 1.72, "along c": 1.71}, "birefringence_at_long_wavelengths": 0.014, "birefringence_at_589_nm": 0.014, "abbe_number": 38, "onset_of_direct_absorption_at_1_per_μm_eV": 5.6, "onset_above_band_gap_eV": 0.06, "onset_of_direct_absorption_at_10_per_μm_eV": 6.61, "direct_absorption_at_589_nm_per_μm": 0, "efficiency_of_an_ideal_solar_cell_0.5_μm_thick_by_direct_absorption_percent": 0.0}, "structure": {"cell": {"a": 4.542, "b": 19.121, "c": 13.878}, "sites": [["Rb", "4a", 0, 0.1072, 0], ["Rb", "4a", 0, 0.1268, 0.3567], ["Li", "4a", 0, 0.4561, 0.2566], ["Sr", "4a", 0, 0.1983, 0.6627], ["Br", "4a", 0, 0.0395, 0.6716], ["Br", "4a", 0, 0.2923, 0.0165], ["Br", "4a", 0, 0.3167, 0.3109], ["Br", "4a", 0, 0.3535, 0.6769], ["Br", "4a", 0, 0.4932, 0.9172]], "relaxed_in": "r²SCAN+rVV10", "starting_structure": "a calculated one from the Alexandria database"}, "ground_state": {"method": "r²SCAN+rVV10", "program": "dft", "energy_above_hull_meV_per_atom": 17, "magnetic_order": "none"}, "notes_on_the_results": {"notes": ["Every transition is moved up by 0.61 eV, which makes the least direct gap 5.54 eV, as in HSE06. That is also its band gap.", "The transition across r²SCAN+rVV10's least direct gap, at Γ, is allowed: its Kane energy 2|p|²/m is 2.29 eV, as a mean over polarisations (2.8 along a, 0.00 along b and 4.1 along c). That is summed over the 2 transitions within about 0.03 eV of the lowest. Another strong transition lies only 0.05 eV higher, and isn't counted.", "The polarisations' onsets lie close together: their spread, from where one reaches 1 per μm to where all do, is 0.02 eV.", "Up to 13 eV, the mean ε₂, smoothed by 0.1 eV, has a peak of 4.2 at 8.7 eV.", "Spin–orbit coupling, which is left out, narrows the least direct gap by 0.16 eV, and may move the onsets by as much."]}, "run_times": {"this_property": ["HSE06 single point with band energies (18 atoms, 10 k-points, bands at 4 k-points): 28 s on 16 vCPUs (Intel Xeon).", "r²SCAN+rVV10 single point with independent-particle optics (18 atoms, 24 k-points, 180 bands, k·p interpolation between the k-points): 2.6 min on 4 vCPUs (Intel Xeon).", "r²SCAN+rVV10 single point with independent-particle optics (18 atoms, 24 k-points, 1 k-point for the optics, 66 empty bands): 92 s on 4 vCPUs (Intel Xeon).", "Together these used 24 vCPU-minutes."]}}